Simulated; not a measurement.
{"property": "core-level binding energies and their shifts (XPS)", "surface": "bare C54-TiSi₂(001)", "species": "SiH3Cl (chlorosilane), adsorbed whole. Its Si is bonded to 1 Ti of the surface; 2 of its H are each bonded to 1 Ti of the surface.", "structure_from": "r²SCAN+rVV10 in our DFT code relaxed it, after a search with a learned potential. It's the lowest structure found in which the adsorbate stays whole, but the search also met a lower product of a reaction. In that functional it lies at -1.22 eV from the clean slab and the free adsorbate.", "series": ["Core levels after adsorption of the chlorosilanes on bare C54-TiSi₂(001), changing the number of Cl", "Core levels after adsorption of SiH3Cl on bare silicides and aluminides, changing the compound"], "slab": "The slab was cut from the bulk crystal, with 4 atomic layers. The lowest 2 are held at the bulk's places. Here its cell has 32 Ti, 65 Si, 3 H and Cl in all, on 1.57 nm², which makes 0.64 of the added species per nm². This four-layer slab takes a slight (2×1) distortion, which is calculated and not a measured one. The clean face is metastable, as a rearranged form of a slab of 96 atoms lies about 1.1 eV lower in r²SCAN+rVV10.", "definition": "A binding energy is the energy that takes one electron out of that atom's core shell, with the other electrons relaxed and the nuclei held, as in the main line of an X-ray photoelectron spectrum (XPS). It counts from the Fermi level. For a shift from a gas, the clean face's work function is added. A shift is this line less the other, so that a positive one is a higher binding energy. Its initial-state part is the change in the depth of the shell's Kohn–Sham level without a hole, and its final-state part is the rest, which is negative where the hole is better screened. Satellites, multiplets and vibrations are left out.", "method": "Plane-wave PAW DFT in VASP 6.6.1, in r²SCAN, RPBE and PBEsol, all on that one structure, with a cutoff of 450 eV, real-space projectors, Gaussian smearing of 0.15 eV, a Γ-centred 3×3 mesh, and the Coulomb kernel cut off across the vacuum. The PAW files are Ti_sv, Si_GW, H and Cl_GW. Each energy is the difference of two self-consistent total energies, with and without the hole (ΔSCF). The hole is spherical and has no spin, and the rest of the core is frozen. The runs have no spin. The electron goes to the Fermi level. Our own classical correction, for a charge and its mirror image with the calculated dipole, takes out the repulsion of the hole's periodic images. Charges are Bader's, from critic2, and count the hole's own. They're only a rough guide to a shift, since a hole makes its atom's basin swell, and the border between two atoms of one element moves easily. So a species' gain of Bader electrons overstates what the hole draws from the slab, most of all where its atom is bonded to the surface. A bond here is a distance within about 0.4 Å of the sum of two covalent radii.", "scale": "The calculation gives only differences, so each functional is made to match one measured line of each element, which no shift depends on: Si 2p3/2 at 107.1 eV in SiH4 gas (our estimate from the 107.3 eV that Ozaki et al., 2016 give for Si 2p, which we take for the doublet's centre); Cl 2p3/2 at 207.39 eV in HCl gas (as given by Beach, 1985); Ti 2p3/2 at 453.8 eV from the Fermi level in titanium (as given by the X-Ray Data Booklet).", "known_errors": "Our lab check was on faces of metals, clean and with atoms or small molecules. r²SCAN missed 19 measured shifts of the substrate's own top atoms by 0.07 eV on average, or 20% of their mean size (RPBE by 0.06 eV and PBEsol by 0.06 eV), and by 0.1 at most, and had the right sign in 15 of the 15 of 0.2 eV or more. It missed 34 binding energies by 0.20 eV on average, or 0.05% (RPBE by 0.26 eV and PBEsol by 0.27 eV), and by 0.7 at most. In a change of those from one species or surface to another it missed by 0.29 eV, or 23% of the changes' mean size. That met our own marks. It had no case like this one, with such a species on this sort of substrate, so these values' errors may be larger. The scale of Ti is set in a metallic crystal, and carries over to other materials less well. On such scales r²SCAN's binding energies of gases were off from measurements by -0.1 to +0.1 eV for Sn, -1.2 to -0.3 eV for Ti, -1.1 to -0.3 eV for Cr, +0.3 to +0.4 eV for Fe and +0.2 to +0.9 eV for Co (at most 0.3%), and no other element was tested. A distance between such a line and another element's has that error too, and shifts between like compounds should be surer. On the molecules by which we chose the PAW files, r²SCAN's shifts differed on average from those of all-electron PySCF, whose whole core relaxes, by 0.18 eV for Si (7%; 6 molecules; 0.11 eV in the final-state part alone), 0.09 eV for Cl (3%; 7 molecules; 0.03 eV in the final-state part alone) and 0.09 eV for Ti (3%; 3 molecules; 0.10 eV in the final-state part alone). In tests on Al, Cu or Ru, a line moved by 0.02 eV on average and 0.07 at most with the holes twice as far apart, at the same coverage (6 holes, in PBEsol); by 0.01 eV on average and 0.02 at most with a finer k-mesh (6 holes, in PBEsol); by 0.04 eV on average and 0.14 at most with a cutoff of 600 eV and exact projectors (6 holes, in r²SCAN). At the top of a tall species the holes' distance moved one by 0.11 eV. No thicker slab of a metal was tested. No shift of a surface species from a free molecule was checked against measurements, and such a one also has the error of the face's vacuum level. The lines are for this coverage, and include the field of the species in the other cells. In three PBEsol tests outside metals, a quarter of the coverage moved a line by 0.14 to 0.37 eV, or 14 to 27% of the species' change to the vacuum level. A line also depends on its structure: bonds 0.02 Å shorter moved one molecule's Hf 4f by 0.22 eV.", "substrate": {"about": "Its own lines are of a hole in a supercell of 108 atoms of the bulk crystal, at the slab's calculated lattice. The scales' crystals have lattices of their own, so even a pure metal's line can differ a little from the one that sets its scale.", "binding_energy_eV": {"Ti 2p3/2": {"r²SCAN": 453.35, "RPBE": 453.39, "PBEsol": 453.36}, "Si 2p3/2": {"r²SCAN": 98.97, "RPBE": 99.08, "PBEsol": 99.16}}, "clean_face's_work_function_eV": {"r²SCAN": 3.76, "RPBE": 3.66, "PBEsol": 3.84}, "work_function_with_the_species_in_r²SCAN_eV": 4.36}, "lines": [{"line": "Si 2p3/2", "atom": "Si1", "which_is": "Si in SiH3Cl, bonded to 3 H and Cl, and to Ti of the surface", "atoms_like_it_with_itself": 1, "bond_lengths_ang": {"H": [1.49, 1.67, 1.72], "Cl": [2.12], "surface Ti": [2.6]}, "height_over_the_clean_face's_outermost_heavy_atom_ang": 2.0, "binding_energy_eV": {"r²SCAN": 100.45, "RPBE": 100.44, "PBEsol": 100.45}, "shifts": [{"from": "the substrate's own line", "eV": {"r²SCAN": 1.47, "RPBE": 1.36, "PBEsol": 1.29}, "initial-state_part_in_r²SCAN_eV": 0.91, "final-state_part_in_r²SCAN_eV": 0.56}, {"from": "free SiH3Cl's Si bonded to 3 H and Cl", "eV": {"r²SCAN": -3.84, "RPBE": -3.87, "PBEsol": -3.7}, "initial-state_part_in_r²SCAN_eV": -0.44, "final-state_part_in_r²SCAN_eV": -3.4}], "in_r²SCAN": {"bader_charge_without_and_with_the_hole_e": [1.88, 0.92], "species'_gain_of_bader_electrons_with_the_hole": 1.0, "correction_for_the_hole's_images_already_included_eV": -0.01}}, {"line": "Cl 2p3/2", "atom": "Cl2", "which_is": "Cl in SiH3Cl, bonded to Si", "atoms_like_it_with_itself": 1, "bond_lengths_ang": {"Si": [2.12]}, "height_over_the_clean_face's_outermost_heavy_atom_ang": 3.3, "binding_energy_eV": {"r²SCAN": 198.74, "RPBE": 198.74, "PBEsol": 198.75}, "shifts": [{"from": "free SiH3Cl's Cl bonded to Si", "eV": {"r²SCAN": -3.76, "RPBE": -3.82, "PBEsol": -3.68}, "initial-state_part_in_r²SCAN_eV": -1.13, "final-state_part_in_r²SCAN_eV": -2.63}], "in_r²SCAN": {"bader_charge_without_and_with_the_hole_e": [-0.77, -0.06], "species'_gain_of_bader_electrons_with_the_hole": 0.56, "correction_for_the_hole's_images_already_included_eV": -0.06}}, {"line": "Ti 2p3/2", "atom": "Ti3", "which_is": "surface Ti bonded to H and 7 Si, and to Si of the species", "atoms_like_it_with_itself": 1, "bond_lengths_ang": {"H": [1.84], "Si": "2.58 to 2.93", "species Si": [2.6]}, "height_over_the_clean_face's_outermost_heavy_atom_ang": 0.1, "binding_energy_eV": {"r²SCAN": 453.88, "RPBE": 453.88, "PBEsol": 453.83}, "shifts": [{"from": "the substrate's own line", "eV": {"r²SCAN": 0.53, "RPBE": 0.49, "PBEsol": 0.47}, "initial-state_part_in_r²SCAN_eV": 0.77, "final-state_part_in_r²SCAN_eV": -0.24}], "in_r²SCAN": {"bader_charge_without_and_with_the_hole_e": [1.3, 0.9], "correction_for_the_hole's_images_already_included_eV": 0.0}}, {"line": "Ti 2p3/2", "atom": "Ti4", "which_is": "surface Ti bonded to H and 8 Si", "atoms_like_it_with_itself": 1, "bond_lengths_ang": {"H": [1.94], "Si": "2.59 to 2.84"}, "height_over_the_clean_face's_outermost_heavy_atom_ang": 0.0, "binding_energy_eV": {"r²SCAN": 453.94, "RPBE": 453.93, "PBEsol": 453.89}, "shifts": [{"from": "the substrate's own line", "eV": {"r²SCAN": 0.59, "RPBE": 0.54, "PBEsol": 0.53}, "initial-state_part_in_r²SCAN_eV": 0.91, "final-state_part_in_r²SCAN_eV": -0.32}], "in_r²SCAN": {"bader_charge_without_and_with_the_hole_e": [1.29, 0.89], "correction_for_the_hole's_images_already_included_eV": 0.0}}], "agreement_of_the_functionals": {"shifts_whose_sign_they_agree_on": 5, "shifts_whose_sign_they_disagree_on": 0, "their_mean_span": "0.12 eV, or 6% of the shifts' mean size"}, "clean_face's_top_atoms'_binding_energies_in_r²SCAN_eV": ["Si bonded to 2 Si and 4 Ti, 0.1 Å deep: 99.04", "Ti bonded to 8 Si, 0.1 Å deep: 453.74", "Ti bonded to 10 Si, 2.2 Å deep: 453.35", "Ti bonded to 10 Si, 2.1 Å deep: 453.68", "Si bonded to 2 Si and 5 Ti, 2.2 Å deep: 99.11"], "structure": {"about": "In Å, with z along the outward normal. The atoms with lines are numbered, and the rest of the species and the slab's nearest atoms follow.", "cell_ang": [[12.547, 0.0, 0.0], [-1.763, 12.492, 0.0], [0.0, 0.0, 20.0]], "atoms": ["Si1 0.00 0.00 0.00", "Cl2 0.63 -1.57 1.28", "Ti3 -1.68 -0.60 -1.89", "Ti4 2.45 0.92 -1.94", "H -0.28 1.10 0.96", "H 1.57 0.53 -0.27", "H -1.63 -0.55 -0.05", "Si 0.78 -1.37 -2.10", "Si 2.03 2.23 -4.13", "Si 2.99 -0.37 -4.16", "Si 3.30 -1.56 -2.06", "Si -0.24 1.58 -2.08", "Si -1.44 -2.00 -4.12", "Si -2.41 0.63 -4.14", "Si -2.77 1.86 -2.04", "Si 4.33 2.88 -2.00", "Si 5.16 0.50 -2.00", "Si 1.58 3.59 -1.99", "Si -3.50 -2.80 -2.06", "Si -0.94 -3.43 -1.96", "Ti 0.29 0.12 -4.16", "Si -4.79 -0.03 -2.08", "Ti 4.78 1.69 -4.21", "Ti -4.19 -1.43 -4.13"]}, "run_times": ["the ground state of a slab in VASP, in PBEsol and then RPBE and then r²SCAN (101 atoms): 2,799 s on 16 vCPUs (AMD EPYC).", "a core hole of a slab in VASP, in PBEsol and then RPBE and then r²SCAN, 4 runs (101 atoms): 2,381 to 3,134 s each on 16 vCPUs (AMD EPYC, Intel Xeon)."]}